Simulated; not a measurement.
{"formula": "ZnSb2O6", "space_group": "P4_2/mnm", "property": "point defect", "of": {"defect": "Al on Zn's site"}, "method": {"name": "r²SCAN supercell at one k-point, searched from several starting structures in PBEsol, relaxed in VASP, given its energies by single points in our DFT code, corrected for its size, and set against HSE06's band edges", "program": "VASP 6.6.1 for the supercells' structures, with our DFT code for their energies, our DFT code for the band edges and the permittivity, and pydefect 0.10.1 for the correction", "known_error": "Twenty donors' levels were 0.15 eV from measured ones on average, but the seven deeper than 0.1 eV were 0.4 off and the worst 1.4; formation energies were 0.5 eV off for Schottky and Frenkel pairs, nearly all in halides, and a like calculation of neutral oxygen vacancies was 0.8 eV off. All those tests but the oxygen vacancies' had VASP's energies for the supercells, and not our DFT code's. The cells weren't relaxed again in our DFT code, which would usually change the energies only slightly."}, "notes": ["Charges from +1 to −1 were calculated, in a supercell of 90 atoms whose images lie 10.4 Å apart. There, at one mean-value k-point, away from Γ, VASP relaxed ten defect structures with PBEsol, and then, with r²SCAN, the best at each charge that the defect held. A relaxation stops, often at its first step in the second functional, once it is predicted to gain under 4 meV more in the first or 8 meV in the second, and that gain is counted. One that runs out of steps may have up to 50 meV left. The size correction (after Kumagai and Oba) uses a static permittivity of 10.0 to 12.6 by axis.", "The remaining notes are on the crystal's structure and ground state.", "The gap of an oxide of Zn, Cd, In or tetravalent Sn in r²SCAN is often half the real one."], "caution": "Some of these results are doubtful; see the notes after them.", "structure": {"cell": {"a": 4.682, "c": 9.294}, "sites": [["Zn", "2a", 0, 0, 0], ["Sb", "4e", 0, 0, 0.3322], ["O", "4f", 0.3111, 0.3111, 0], ["O", "8j", 0.3007, 0.3007, 0.3267]], "relaxed_in": "r²SCAN", "starting_structure": "a measured one from the Crystallography Open Database"}, "values": {"host_band_gap_eV": 2.77, "stable_charges": [1, 0], "further_charges_may_be_stable": true, "transition_levels": [{"charges": "+1/0", "above_valence_band_eV": 2.74, "below_conduction_band_eV": 0.02, "kind": "shallow donor"}], "formation_energy_with_fermi_level_at_valence_band_top_eV": {"+1": -2.62, "0": 0.12}, "formation_energy_with_fermi_level_in_mid_gap_eV": -1.23, "growth_for_these_energies": {"favours_the_defect": "most", "chemical_potentials_from_elements_at_0_K_eV": {"Al": -7.19, "Zn": -3.25}, "in_equilibrium_with": ["solid SbO₂ from the Materials Project", "solid AlSbO₄ from OQMD"]}}, "ground_state": {"method": "r²SCAN", "program": "our DFT code", "energy_above_hull_meV_per_atom": 0, "magnetic_order": "none"}, "notes_on_the_results": {"notes": ["Aligned by the mean electrostatic potential, HSE06's valence-band top lies 0.93 eV below r²SCAN's, and its conduction-band bottom 0.28 eV above r²SCAN's, whose gap is 1.56 eV with the supercell's settings. These values leave out spin–orbit coupling, which hardly changes the ground state's gap. Unless it is said below, a deep level stays put while those edges move, so its depth changes by that edge's shift.", "The formation energies and levels are from single points in our DFT code with r²SCAN, at the same k-point, on the structures that VASP relaxed: the perfect cell's and the defect's at a charge of +1. The elements' energies are our DFT code's too, as the chemical potentials are. The structures, the spins, the orbitals that decide which states count and the band masses are VASP's. So are r²SCAN's own gap and band edges above.", "The level (+1/0) is shallow: no deeper state of its electron was found by a search that began in PBEsol, and a hydrogen-like model with a calculated band mass of 0.25 free-electron masses binds it by roughly 0.025 eV.", "At a charge of +1, it has 6 O at 1.96 Å, where Zn had 6 O at 2.07 Å.", "At a charge of −1 the extra electrons spread widely from each of the search's usual starting structures that settled in PBEsol, whose conduction band lies too low. So four distorted starting structures were relaxed again at a k-point where that band lies 0.97 eV higher. None gave a settled structure with those electrons localised in the gap. A DX centre isn't ruled out.", "O₂ is taken as no richer than at 1000 K and 1 bar, and all else is at 0 K. With the Fermi level less than 2.62 eV above the valence-band top its energy is below zero, so it would form until it had pushed the Fermi level back.", "Only the nearest neighbours are listed, so longer bonds may be left out. HSE06 often makes so wide a gap too narrow, by a few tenths of an eV or, in the widest, by over 2 eV, so levels may lie further from one edge or both than is given, and one just inside the true gap may be missed. The edges' error also passes into the formation energies of charged states, and of those with a shallow or localised carrier."]}, "run_times": {"this_property": ["Our DFT code, r²SCAN single point (18 atoms, 75 k-points): 7 s on 4 vCPUs (Intel Xeon 6975P-C).", "Our DFT code, HSE06 single point with band energies (18 atoms, 75 k-points, bands at 2 k-points): 68 s on 16 vCPUs (AMD EPYC).", "Our DFT code, r²SCAN single point with band energies (18 atoms, 108 k-points, bands at 4 k-points): 11 s on 4 vCPUs (Intel Xeon Platinum 8488C).", "Our DFT code, r²SCAN DFPT Γ-point phonons, permittivity and Born charges with their ground state (18 atoms, 64 k-points, further k-points of its own for the field's response): 2.4 min on 4 vCPUs (AMD EPYC).", "pydefect, finite-size charge corrections, 11 runs: 2 to 3 s each on 4 vCPUs (AMD EPYC), summing to 26 s.", "Our DFT code, r²SCAN single point, 2 runs (90 atoms, 1 k-point): 7 s and 68 s (charged cell) on 4 vCPUs (Intel Xeon).", "Its runs, timed or not, include those on the perfect crystal, and any on an element, but not those behind its hull of competing phases."]}}